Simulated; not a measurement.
{"formula": "NaYbNiWO6", "space_group": "P2_1", "property": "a calculation that gave no result", "of": {"calculation": "an absorption spectrum", "settings": {"gap": "HSE06", "wavelength": 589, "thickness": 500}}, "method": {"name": "an absorption spectrum, for the crystal as relaxed in r²SCAN+U (U = 2.4 eV on Ni and 3 eV on W)", "program": "dft"}, "notes": ["The remaining notes are on the crystal's structure and ground state.", "r²SCAN binds trivalent Yb too weakly, by about 0.6 eV for each Yb atom beyond its usual error, and divalent YbCl₂ by 0.4, in our tests against measurement. It also puts Yb's filled 4f levels too high, which narrows the gap of a compound of divalent Yb or closes it.", "Beside the open 4f shell of trivalent Ce, Eu or Yb, the gap in r²SCAN+U usually opens at the 4f levels, and was 4 to 8 times too narrow in our tests on five oxides.", "r²SCAN+U can choose the wrong magnetic order, or give one to a crystal that really has none."], "structure": {"cell": {"a": 5.284, "b": 5.485, "c": 7.717, "beta": 89.93}, "sites": [["Na", "2a", 0.2458, 0, -0.0014], ["Yb", "2a", 0.2628, 0.8934, 0.4992], ["Ni", "2a", 0.2496, 0.4549, 0.2509], ["W", "2a", 0.2401, 0.46, 0.7643], ["O", "2a", 0.0583, 0.7832, 0.2218], ["O", "2a", 0.0791, 0.7635, 0.782], ["O", "2a", 0.1397, 0.499, 0.5034], ["O", "2a", 0.3285, 0.4296, 0.9905], ["O", "2a", 0.4353, 0.1781, 0.6829], ["O", "2a", 0.4613, 0.1508, 0.3148]], "relaxed_in": "r²SCAN+U (U = 2.4 eV on Ni and 3 eV on W)", "starting_structure": "a calculated one from the Open Quantum Materials Database"}, "ground_state": {"method": "r²SCAN+U", "program": "dft", "energy_above_hull_meV_per_atom": 19, "magnetic_order": "antiferromagnetic"}, "notes_on_the_results": {"notes": ["The electrons settled in another state when the spectrum was calculated."]}, "run_times": {"this_calculation": ["HSE06 single point with band energies (40 atoms, 16 k-points, bands at 1 k-point, spin-polarised): 55 min on 32 vCPUs (Intel Xeon).", "r²SCAN+U single point with independent-particle optics, with its SCF unconverged, 2 runs (40 atoms, 96 k-points, 164 empty bands, spin-polarised): 27 to 49 min each on 16 vCPUs (Intel Xeon).", "r²SCAN+U single point with independent-particle optics (40 atoms, 96 k-points, 164 empty bands, k·p interpolation between the k-points, spin-polarised): 57 min on 32 vCPUs (Intel Xeon).", "Together these used 80 vCPU-hours."]}}